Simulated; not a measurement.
{"formula": "NaSrRuO4", "space_group": "I4mm", "property": "effective masses", "method": {"name": "r²SCAN without spin–orbit coupling or phonons, as the bare bands' conductivity masses, averaged over each edge's carriers at 300 K", "program": "The DFT code and BoltzTraP2 26.3.1", "known_error": "We have no test on magnets, whose masses depend strongly on the functional."}, "notes": ["A carrier's mass is the harmonic mean over directions.", "The distance to the next band is the least at one k-point, among the states within 0.1 eV of the edge.", "The moments are held in their order, which a real crystal may have lost at 300 K. Another order, even of nearly the same energy, can halve or double a heavy mass.", "Values are capped at 50 mₑ. A heavier mass is only rough, and the interpolation's noise can make it far too light.", "The remaining notes are on the crystal's structure and ground state.", "r²SCAN can choose the wrong magnetic order, or give one to a crystal that really has none."], "caution": "Some of these results are doubtful; see the notes after them.", "values": {"electron_mass_mₑ": 0.26, "electron_masses_by_direction_mₑ": {"in the ab plane": 0.18, "along c": "over 50"}, "electron_density_of_states_mass_mₑ": 1.1, "effective_density_of_conduction_states_at_300_K_per_cm3": 3e+19, "distance_to_the_next_conduction_band_of_its_spin_eV": 0.61, "hole_mass_mₑ": 2.6, "hole_masses_by_direction_mₑ": {"in the ab plane": 2.4, "along c": 3.3}, "hole_density_of_states_mass_mₑ": 4.3, "effective_density_of_valence_states_at_300_K_per_cm3": 2.2e+20, "distance_to_the_next_valence_band_of_its_spin_eV": 0.0}, "structure": {"cell": {"a": 3.839, "c": 12.424}, "sites": [["Na", "2a", 0, 0, 0], ["Sr", "2a", 0, 0, 0.3013], ["Ru", "2a", 0, 0, 0.6454], ["O", "2a", 0, 0, 0.494], ["O", "2a", 0, 0, 0.8076], ["O", "4b", 0, 0.5, 0.1526]], "relaxed_in": "r²SCAN", "starting_structure": "a calculated one from the Alexandria database"}, "ground_state": {"method": "r²SCAN", "program": "dft", "energy_above_hull_meV_per_atom": 47, "magnetic_order": "antiferromagnetic"}, "notes_on_the_results": {"notes": ["Electrons: 0.18 mₑ in the ab plane and 13000 along c, with a harmonic mean of 0.26. Their density-of-states mass, with all bands and valleys, is 1.11 mₑ. At the edge's own wavevector, the next band of its spin lies 0.72 eV higher. Among the states within 0.1 eV of the edge, that vertical distance falls to about 0.61 eV.", "Two bands of one spin meet at the valence top, to within 5 meV.", "The gap of these bands, 0.69 eV, is well under HSE06's, 1.91, so a light band's mass is probably too light.", "The magnetic cell is twice as large as the crystal's primitive cell. That folds the bands, so the next band can be the same one, brought from another wavevector.", "The remaining notes are on the crystal's structure and ground state.", "Without a U, the gap in r²SCAN of a compound with moments on an open d shell can be several times too narrow.", "The ground state leaves out spin–orbit coupling, which is strong on Ru, and can change or remove the moments, and with them the order and any gap."]}, "run_times": {"this_property": ["r²SCAN single point with band energies, 7 runs (14 atoms, 200 k-points, spin-polarised): from 10 s (bands at 1 k-point) to 43 s (bands at 320 k-points) on 16 vCPUs, summing to 3.3 min.", "BoltzTraP2, band interpolation and Boltzmann transport (14 atoms, 10 bands, 808 irreducible k-points): 29 s on 4 vCPUs (Intel Xeon).", "Together these used 55 vCPU-minutes."]}}